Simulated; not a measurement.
{"formula": "CdZnTe2", "space_group": "P-4m2", "property": "point defect", "of": {"defect": "Te on Cd's site"}, "method": {"name": "r²SCAN+rVV10 supercell at one k-point, searched from several starting structures in PBEsol, corrected for its size, and set against HSE06's band edges", "program": "VASP 6.6.1, with our DFT code for the band edges and the permittivity, and pydefect 0.10.1 for the correction", "known_error": "This sort of defect wasn't checked systematically, but donors' levels deeper than 0.1 eV were 0.4 eV from measured ones on average, and anion vacancies' 0.6 eV; formation energies were 0.5 eV off for Schottky and Frenkel pairs, nearly all in halides, and a like calculation of neutral oxygen vacancies was 0.8 eV off."}, "notes": ["Charges from +4 to −2 were calculated, in a supercell of 48 atoms whose images lie 11.8 Å apart. There, at one mean-value k-point, away from Γ, VASP relaxed 24 defect structures with PBEsol, and then, with r²SCAN+rVV10, the best at each charge that the defect held. A relaxation stops, often at its first step in the second functional, once it is predicted to gain under 4 meV more in the first or 8 meV in the second, and that gain is counted. One that runs out of steps may have up to 50 meV left. The size correction (after Kumagai and Oba) uses a static permittivity of 10.4 to 10.6 by axis.", "The remaining notes are on the crystal's structure and ground state.", "The gap in r²SCAN+rVV10 is typically 20 to 30% too narrow, by our tests.", "With spin–orbit coupling a gap in r²SCAN+rVV10 is usually too narrow, so it needn't be nearer the real one than the gap without."], "caution": "Some of these results are doubtful; see the notes after them.", "structure": {"cell": {"a": 4.436, "c": 6.346}, "sites": [["Cd", "1a", 0, 0, 0], ["Zn", "1c", 0.5, 0.5, 0.5], ["Te", "2g", 0, 0.5, 0.2705]], "relaxed_in": "r²SCAN+rVV10", "starting_structure": "an ordered model of a disordered alloy, made by putting other elements into a structure from the Materials Project or the Crystallography Open Database and relaxing it with the learned potential PET-OMat"}, "values": {"host_band_gap_eV": 1.82, "stable_charges": [2, 1, 0, -1, -2], "transition_levels": [{"charges": "+2/+1", "above_valence_band_eV": 0.13, "below_conduction_band_eV": 1.69}, {"charges": "+1/0", "above_valence_band_eV": 0.46, "below_conduction_band_eV": 1.36}, {"charges": "0/-1", "above_valence_band_eV": 1.36, "below_conduction_band_eV": 0.46}, {"charges": "-1/-2", "above_valence_band_eV": 1.41, "below_conduction_band_eV": 0.41}], "formation_energy_with_fermi_level_at_valence_band_top_eV": {"+2": 0.97, "+1": 1.1, "0": 1.56, "-1": 2.92, "-2": 4.33}, "formation_energy_with_fermi_level_in_mid_gap_eV": 1.56, "growth_for_these_energies": {"favours_the_defect": "most", "chemical_potentials_from_elements_at_0_K_eV": {"Te": 0.0, "Cd": -1.03}, "in_equilibrium_with": ["the phases into which the crystal would decompose, in its place", "elemental Te", "solid ZnTe from the Materials Project"]}, "opposite_growth": {"chemical_potentials_from_elements_at_0_K_eV": {"Te": -1.03, "Cd": 0.0}, "in_equilibrium_with": ["the phases into which the crystal would decompose, in its place", "elemental Cd", "solid ZnTe from the Materials Project"], "adds_to_formation_energy_eV": 2.07}, "unpaired_electrons": {"+2": 0, "+1": 1, "0": 0, "-1": 1, "-2": 0}, "capture_of_a_carrier": {"charge_before": -1, "captures": "hole", "zero_phonon_line_eV": 1.36, "relaxation_energy_eV": 0.69, "mean_phonon_energy_meV": 8, "huang_rhys_factor": 89.5, "classical_barrier_to_nonradiative_capture_eV": 0.16, "emission_peak_if_radiative_eV": 0.67, "emission_width_at_300_K_eV": 0.45}}, "ground_state": {"method": "r²SCAN+rVV10", "program": "our DFT code", "energy_above_hull_meV_per_atom": 12, "magnetic_order": "none"}, "notes_on_the_results": {"notes": ["Aligned by the mean electrostatic potential, HSE06's valence-band top lies 0.24 eV below r²SCAN+rVV10's, and its conduction-band bottom 0.21 eV above r²SCAN+rVV10's, whose gap is 1.37 eV with the supercell's settings. These values leave out spin–orbit coupling, which narrows the ground state's gap by 0.27 eV. Unless it is said below, a deep level stays put while those edges move, so its depth changes by that edge's shift.", "At a charge of +2, it has 4 Te at 2.94 to 2.99 Å, where Cd had 4 Te at 2.80 Å. At a charge of +1, with one unpaired electron and 81% of the atoms' spin on two Te, it has 4 Te at 2.90 to 3.35 Å, where Cd had 4 Te at 2.80 Å, and lies 0.6 Å off the site. At a charge of 0, it has 3 Te at 2.87 to 3.01 Å, where Cd had 4 Te at 2.80 Å, and lies 1.0 Å off the site. At a charge of −1, with one unpaired electron and 71% of the atoms' spin on two Te, it has 3 Te at 2.82 to 3.26 Å and 1 Cd at 2.99 Å, where Cd had 4 Te at 2.80 Å, and lies 1.3 Å off the site, and one Te atom has moved 0.9 Å away from the defect's site. At a charge of −2, it has 2 Te at 2.79 to 3.12 Å and 1 Cd at 2.82 Å, where Cd had 4 Te at 2.80 Å, and lies 1.7 Å off the site, and one Te atom has moved 1.2 Å away from the defect's site.", "These energies put the crystal 12 meV per atom above its competing phases of other formulas, which is within the functional's error, so it is taken as level with them, which narrows the chemical potentials' range or fixes them.", "At a charge of −1 the defect can capture a hole from the valence-band top, which frees 1.36 eV. The atoms then move, by 20.0 amu^½ Å in mass-weighted distance, and give 0.69 eV to phonons, so the emission peaks at 0.67 eV. Of that relaxation, 0.05 eV is the correction for the cell's size, mostly for the ions' polarisation beyond it. The motion and its forces are only those within the cell. By the forces that set off that motion, the phonons' mean energy is 8 meV, and so the Huang–Rhys factor is 90. That makes the band 0.17 eV wide at half its height in the cold, and 0.45 eV at 300 K. The two states' parabolas cross 0.16 eV up, which is the classical barrier to capture without light. Any error in HSE06's gap passes into these energies. Stiff modes rule the phonons' mean energy, so the Huang–Rhys factor is a lower bound. In our tests in GaN, this method's emission peaks were 0.15 to 0.9 eV too low.", "That near the valence-band top, and at so high a charge, (+2/+1) may not lie in the gap at all, given the error of the correction for the cell's size.", "The level (+2/+1) lies inside r²SCAN's own valence band, and would leave the gap if it moved with that edge to HSE06's. The charge −1 is stable by only 0.02 eV, which is within this method's error, so it may not be stable at all. Places off the site weren't searched at a charge of +4, and so small an ion may lie lower at one. Only the nearest neighbours are listed, so longer bonds may be left out.", "The remaining notes are on the crystal's structure and ground state.", "Another structure of this formula, one from the Materials Project in space group I-42d, lies 8 meV per atom below the crystal."]}, "run_times": {"this_property": ["Our DFT code, r²SCAN single point, 2 runs (4 atoms): 5 s (72 k-points) and 7 s (294 k-points) on 4 vCPUs (AMD EPYC).", "Our DFT code, r²SCAN single point with band energies, 3 runs (4 atoms): from 4 s (72 k-points, bands at 13 k-points) to 10 s (72 k-points, bands at 66 k-points) on 4 vCPUs (AMD EPYC), summing to 18 s.", "Our DFT code, HSE06 single point with band energies (4 atoms, 108 k-points, bands at 2 k-points): 22 s on 16 vCPUs (Intel Xeon).", "Our DFT code, r²SCAN DFPT Γ-point phonons, permittivity and Born charges with their ground state (4 atoms, 245 k-points, 700-point k-mesh for the density and further k-points of its own for the field's response): 1.8 min on 4 vCPUs (Intel Xeon Platinum 8375C).", "pydefect, finite-size charge corrections, 24 runs: 1 to 3 s each on 4 vCPUs, summing to 46 s.", "Its runs, timed or not, include those on the perfect crystal, and any on an element, but not those behind its hull of competing phases."]}}